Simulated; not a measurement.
{"formula": "Cu2HfCl6", "space_group": "C2/c", "property": "relaxed structure and formation energy", "method": {"name": "r²SCAN+rVV10", "program": "dft", "known_error": "On crystals of molecules or chains in our tests, it missed measured formation enthalpies by 0.07 eV per atom and volumes by 3% on average. Its competing phases and elements may have used any of our builds. Put on one zero, their energies agreed within 0.13 meV per atom in nine of ten, but about one magnetic run in fifty ended in another state."}, "notes": ["The values with spin–orbit coupling rest on a further run, with no atom moved. All the others leave it out.", "The hull is built from a list of measured and predicted phases of these elements, in the same method. Most of those were relaxed by a learned potential and then loosely by DFT, which in a few left the potential's cell as it was.", "In our tests the cohesive energies of 22 transition metals missed by 0.4 eV per atom on average, and a compound carries its elements' errors in proportion.", "A label such as Cl1 counts that element's sites, in the structure's order.", "The formation energy is relative to fcc Cu, hcp Hf and Cl₂ molecules.", "Our list of phases has no other structure of this formula, so none was compared.", "r²SCAN binds monovalent Cu in halides too weakly against divalent Cu and the metal, by 0.3 to 0.5 eV for each Cu atom in our tests against measurement. So it makes the real CuCl, CuBr and CuI unstable, and halides with less Cu too stable.", "r²SCAN+rVV10 puts Cu's and Ag's filled d levels too high, so such a compound's gap is typically 1 to 2 eV too narrow, and can close."], "caution": "Some of these results are doubtful; see the notes after them.", "structure": {"cell": {"a": 12.229, "b": 12.001, "c": 6.089, "beta": 97.63}, "sites": [["Cu", "8f", 0.1027, 0.0001, 0.3504], ["Hf", "4e", 0, 0.3981, 0.25], ["Cl", "8f", 0.1142, 0.4349, 0.6094], ["Cl", "8f", 0.122, 0.2752, 0.1202], ["Cl", "8f", 0.1235, 0.1221, 0.6056]], "relaxed_in": "r²SCAN+rVV10", "before_relaxation": {"source": "a calculated one from the Alexandria database", "space_group": "C2/c", "cell": {"a": 13.526, "b": 14.169, "c": 6.116, "beta": 97.69}, "sites": [["Cu", "8f", 0.1005, 0.0003, 0.2959], ["Hf", "4e", 0, 0.4117, 0.25], ["Cl", "8f", 0.1033, 0.445, 0.6071], ["Cl", "8f", 0.1124, 0.3067, 0.1307], ["Cl", "8f", 0.1126, 0.1051, 0.5502]]}}, "values": {"formation_energy_eV_per_atom": -1.425, "energy_above_hull_meV_per_atom": 61, "cohesive_energy_eV_per_atom": 3.96, "band_gap_eV": 1.94, "gap_is_direct": false, "least_direct_gap_eV": 2.06, "density_g_per_cm3": 3.89, "volume_Å3_per_atom": 24.6, "magnetic_order": "none", "formation_energy_with_spin_orbit_eV_per_atom": -1.424, "band_gap_with_spin_orbit_eV": 1.9, "least_direct_gap_with_spin_orbit_eV": 2.02, "dimensions_of_bonding": 1, "is_polar": false, "nearest_neighbours_Å": {"Cu–Cl": 2.13, "Hf–Cl": 2.31}, "neighbours": {"Cu": "2 Cl at 2.13 Å (166° apart) and 1 Cu at 2.64 Å [1 more Cl at 3.17 Å]", "Hf": "6 Cl (2 at 2.31, 2 at 2.47 and 2 at 2.65 Å) [HfCl₆ octahedron, uneven bonds, angles 81 to 101°]", "Cl1": "2 Hf at 2.47 and 2.65 Å (99° apart)", "Cl2": "1 Hf at 2.31 Å", "Cl3": "2 Cu at 2.13 Å (91° apart)"}, "shortest_distances_of_other_pairs_Å": {"Hf–Hf": 3.91}, "lowest_mixture_of_other_formulas": [{"formula": "HfCl4", "space_group": "P2/c", "share_of_atoms": 0.556, "formation_energy_eV_per_atom": -2.168, "structure_is_from": "the Materials Project"}, {"formula": "Cu3Cl4", "space_group": "I-42m", "share_of_atoms": 0.389, "formation_energy_eV_per_atom": -0.725, "structure_is_from": "OQMD"}, {"formula": "Cu", "share_of_atoms": 0.056}], "energy_above_that_mixture_meV_per_atom": 61}, "notes_on_the_results": {"notes": ["DFT reaches this structure both by itself and after a learned potential has taken the relaxation's first steps. No distortion of lower symmetry was looked for, except any that an order of spins or orbitals brings, so the crystal may be unstable against one.", "The crystal's relaxation moved far from the starting structure.", "Through its 6 Cl, Hf shares edges with 2 Hf. That count leaves out Cu.", "The strongest bonds, judged by their lengths, form chains, and the shortest contact between those is Cl–Cl at 3.48 Å.", "No moments survive from a start with parallel spins.", "The band gap is indirect, from Γ to the zone-boundary point k = (0.5, 0.5, −0.5). The least direct gap lies at a point near k = (0.08, 0, 0.38). Here k is in the reciprocal axes of the conventional cell."]}, "run_times": {"relaxation_and_ground_state": ["The learned potential PET-MAD, first guess at the structure, which DFT may not use (18 atoms): 20 s on 4 vCPUs (AMD EPYC).", "r²SCAN+rVV10 single point, 2 runs (18 atoms, spin-polarised): 20 s (16 k-points) and 26 s (24 k-points) on 16 vCPUs (Intel Xeon).", "r²SCAN+rVV10 single point (18 atoms, 16 k-points): 20 s on 4 vCPUs (Intel Xeon).", "r²SCAN+rVV10 relaxation, 5 runs (18 atoms): from 7 s (16 k-points, 2 steps) to 26 s (24 k-points, 9 steps) on 16 vCPUs, summing to 65 s.", "r²SCAN+rVV10 single point with band energies, 2 runs (18 atoms, 24 k-points): 11 s (bands at 24 k-points) and 15 s (bands at 45 k-points) on 16 vCPUs (Intel Xeon).", "r²SCAN+rVV10+SOC single point with band energies (18 atoms, 16 k-points, bands at 11 k-points): 23 s on 16 vCPUs (Intel Xeon).", "Together these used 45 vCPU-minutes."]}}